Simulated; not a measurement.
{"reaction": "[Zn(H₂O)₆]²⁺ + C₄H₂O₄²⁻ ⇌ [Zn(C₄H₂O₄)(H₂O)₅] + H₂O", "what": "Binding of C₄H₂O₄²⁻, to give Zn(II) with 1 × maleate, at a net charge of 0", "ligand": {"name": "maleate", "as_a_neutral_molecule": "C₄H₄O₄", "SMILES_without_its_movable_protons,_and_with_its_donors_numbered": "[O-:1]C(=[O:2])/C=C\\C([O-:3])=[O:4]"}, "about": "An equilibrium in water at 25 °C and infinite dilution, of the sort that decides what wet etches, cleans and polishes dissolve and keep in solution. A complex here has one central atom, and is given in its lowest form found, with whatever number of bound waters that has. Ions and ligands are crossed to fill series, so many of these species would really precipitate, polymerise or react further, or form too slowly to be seen, and none of that is considered.", "series": ["Binding of C₄H₂O₄²⁻, to give M(II) with 1 × maleate, at a net charge of 0", "Binding of L, with a charge of −2, to give Zn(II) with 1 × L, at a net charge of 0", "Binding of C₄H₂O₄²⁻, to give Zn(II) with n × maleate, at a net charge of +2 − 2n"], "method": {"solvent": "There are two models of the water, both inside a continuum. The fuller one gives each solute 12 explicit outer waters, beyond any that are bound to its centre. The other has no outer waters. The continuum has no hydrogen bonds, and hydrates small or highly charged ions too weakly, so without outer waters a reaction that neutralises charge is often too favourable by many powers of ten.", "structures": "The learned potential OrbMol-v2, with a cheap continuum and corrections from DFT, searched the number of bound waters, the donors, the protons' places, the shape and the conformation. The lowest forms were then relaxed in B3LYP-D4 by PySCF, in C-PCM water with SMD's radii, with def2-SVP on H to F, def2-TZVP on heavier atoms (less the main groups' f functions), and diffuse functions on N, chalcogens and halogens. They were ranked by their free energy in ωB97M-V, the main method, less 8 kJ/mol for each bound water, which is our estimate of its gain from outer waters. The lowest was given outer waters, as were any close second and any likely form with one or two more bound waters, which may last only among outer ones. The lowest of those was then taken, by that method and the potential's vibrations, or by DFT's own where those were in doubt. It's used in every method. The model with no outer waters uses the form from which that cluster was begun, which needn't be its own lowest. Except under its clusters, a species is described below as it is with no outer waters.", "outer_waters": "The learned potential searched about 250 arrangements of the outer waters on that form, and B3LYP-D4 relaxed the whole of the likeliest cluster in which the solute keeps its protons and ligands. Its vibrations are from one-sided differences of DFT's forces, less the potential's estimate of their anharmonic error. A solute X has the chemical potential of X(H₂O)₁₂, less that of (H₂O)₁₂ at a twelfth of the liquid's concentration. One minimum so stands for the liquid's many arrangements. Bound waters may come off as it relaxes, which leaves more than 12 outer ones, and those further ones are subtracted at water's own chemical potential. The solute's conformation isn't searched again among the waters, so it may keep an inner hydrogen bond that they would really open. A free ligand, or an ion with only water's ligands, usually has the mean of two or three independent searches. Any CCSD(T) value with outer waters is ωB97M-V's, plus what CCSD(T) changes in the reaction without them, in which each proton is for this counted as H₃O⁺ less H₂O. There is none if a species has another form among the waters.", "free_energies": "All methods share the terms for nuclear motion: a rigid rotor with B3LYP-D4's unscaled harmonic vibrations, from differences of its forces, with Grimme's free-rotor entropy for modes under about 100 cm⁻¹. Small imaginary wavenumbers, which waters' nearly free turns often give, count as real. The terms include the spin's multiplicity and the symmetry number, which for a complex and its clusters is that of its donors on the nearest ideal polyhedron, halved if it's chiral and its ligand isn't. A linear complex has the whole molecule's, if that is larger. Other forms, conformers and orbital degeneracy aren't counted. Solutes are at 1 mol/L, and water is the pure liquid.", "energies": "Final energies are single points by PySCF, in the def2-TZVPD basis with density fitting, in SMD's continuum of water at 25 °C, with SMD18's radii for Br and I and at least 2 Å for each metal. Elements past Kr have def2's scalar-relativistic core potentials, and there is no other relativity, no spin–orbit coupling and no counterpoise correction. The second continuum is C-PCM, with 1.2 times the van der Waals radii (1.32 Å for H, and at least 2.4 Å for metals) and no surface tensions. The values in a vacuum are on the same structures. There most ions with two or more negative charges don't bind their last electrons, which only the basis holds in. CCSD(T) is a composite estimate of its basis limit in a vacuum, with ωB97M-V's solvation energy added: Hartree–Fock in quadruple zeta, MP2's correlation extrapolated from triple and quadruple zeta (both by PySCF), and Psi4's DLPNO-CCSD(T) less its local MP2 in triple zeta, with its normal cut-offs, but for a tight one on pairs and looser ones on triples. The bases are jun-cc-pV(n+d)Z for H, B to F and Al to Cl, cc-pwCVnZ for the d block, and aug-cc-pwCVnZ less its highest diffuse shell for the heavier p block, with core potentials from Cu on. The d block's outer cores and the heavier p block's d shells are correlated, and other cores are frozen. On 14 small reactions of ours, the local approximation was 0.014 eV (0.6% of their mean size) from canonical CCSD(T) on average, and at most 0.04 eV (3%), and bound every complex a little too weakly.", "water": "With outer waters, a water molecule's chemical potential is the step from (H₂O)₁₂ to (H₂O)₁₃, by the means of about 16 searches of each. Without them, it's that of one molecule in the continuum, at 55.34 mol/L.", "properties": "Charges, spins and Wiberg's bond orders are of ωB97M-V's orbitals in SMD, in intrinsic atomic orbitals that are built on the free atoms' Hartree–Fock orbitals. The frontier levels are that calculation's too, where the lowest empty one is often a diffuse state, and the dipole is about the centre of mass.", "tests": "Of 464 species that were searched again with twice the starts, 13 came out over 14 kJ/mol lower with outer waters, which is 2.5 powers of ten in a constant, and 13 as much higher. The largest fall was 25 kJ/mol. Of 925 searches of outer waters on ions that had several, 1 ended over 25 kJ/mol above their middle one, or the lower of two. Such a stray is left out, but wouldn't be noticed in a complex with a ligand, which nearly always has only one. In 189 reactions with no outer waters, ωB97M-V/def2-QZVPPD was 2.9 kJ/mol from the main method on average (4.2% of their free energies' mean size). In 189 reactions with no outer waters, ωB97M-V by Psi4 was 0.9 kJ/mol from the main method on average (1.3% of their free energies' mean size).", "runs": "The runs below include those on rival forms, whose warnings needn't apply to the forms that are used."}, "results": [{"model": "with 12 outer waters", "equation": "[Zn(H₂O)₆]²⁺ + C₄H₂O₄²⁻ ⇌ [Zn(C₄H₂O₄)(H₂O)₅] + H₂O", "known_error": "Against 553 binding constants that were measured, or follow from measured constants, ωB97M-V's values with 12 outer waters were 2.5 powers of ten off on average (50% of their mean size), with a mean error of +1.8. The other methods' average misses were: PBE0-D3(BJ) 3.3, r²SCAN-D4 2.9, CCSD(T) 2.5 (on 131). Between like-charged cases that differ only in the ion or the ligand, the 2741 changes were off by 67% of their measured mean size, and 92% of the 1754 of a power of ten or more had the right sign. Within one oxidation state, the 2708 changes were off by 67% of their measured mean size, and 92% of the 1736 of a power of ten or more had the right sign. The check of ωB97M-V, whose marks were 2 powers of ten, 50% and 85%, was missed. For the 172 with a ligand that we class, like this one, as binding by two donors, the mean error was +2.3, with a standard deviation of 1.8. For the 77 with this case's charges, the mean error was +2.1, with a standard deviation of 2.1. For the 45 with this ion, the mean error was +2.7, with a standard deviation of 2.1. For the 2 with this ligand, the mean error was +2.3.", "scatter": "Independent searches of one solute's outer waters scatter by about 6 kJ/mol, which here is a standard deviation of about 1.3 in the value.", "log₁₀ K of binding": {"ωB97M-V": 5.9, "PBE0-D3(BJ)": 7.0, "r²SCAN-D4": 6.1, "CCSD(T)": 5.8}, "agreement": "The 4 methods agree in sign, and span 1.2, or 20% of ωB97M-V's value. They share the structures and the model of the water, whose errors aren't in that spread."}, {"model": "with no outer waters", "equation": "[Zn(H₂O)₆]²⁺ + C₄H₂O₄²⁻ ⇌ [Zn(C₄H₂O₄)(H₂O)₅] + H₂O", "known_error": "Against 553 binding constants that were measured, or follow from measured constants, ωB97M-V's values with no outer waters were 9.3 powers of ten off on average (185% of their mean size), with a mean error of +9.3. The other methods' average misses were: PBE0-D3(BJ) 10.0, r²SCAN-D4 10.1, LC-ωPBE-D3(BJ) 10.4, CCSD(T) 9.1 (on 188). Between like-charged cases that differ only in the ion or the ligand, the 2741 changes were off by 121% of their measured mean size, and 93% of the 1754 of a power of ten or more had the right sign. Within one oxidation state, the 2708 changes were off by 120% of their measured mean size, and 93% of the 1736 of a power of ten or more had the right sign. The check of ωB97M-V, whose marks were 2 powers of ten, 50% and 85%, was missed. For the 172 with a ligand that we class, like this one, as binding by two donors, the mean error was +9.8, with a standard deviation of 4.6. For the 77 with this case's charges, the mean error was +10.2, with a standard deviation of 3.4. For the 45 with this ion, the mean error was +8.0, with a standard deviation of 5.3. For the 2 with this ligand, the mean error was +9.7.", "log₁₀ K of binding": {"ωB97M-V": 10.5, "PBE0-D3(BJ)": 10.9, "r²SCAN-D4": 11.7, "LC-ωPBE-D3(BJ)": 10.1, "CCSD(T)": 10.4}, "agreement": "The 5 methods agree in sign, and span 1.6, or 15% of ωB97M-V's value. They share the structures and the model of the water, whose errors aren't in that spread.", "in_another_continuum": {"ωB97M-V in C-PCM": 18.1}}], "free_energy's_parts_kJ_per_mol": {"ωB97M-V energy in a vacuum": -1629.8, "ωB97M-V SMD solvation": 1531.6, "B3LYP-D4 nuclear motion, with spin and symmetry": 38.2, "total with no outer waters": -59.9, "ωB97M-V change to the model with outer waters": 26.1, "total with 12 outer waters": -33.9}, "species": [{"species": "[Zn(H₂O)₆]²⁺", "spin": "singlet", "coordination_number": 6, "shape": "octahedral", "bonds_to_the_centre": [{"donor": "H₂O", "B3LYP-D4_lengths_Å": [2.12, 2.12, 2.121, 2.125, 2.128, 2.128], "ωB97M-V_bond_orders": [0.11, 0.11, 0.11, 0.11, 0.11, 0.11]}], "ωB97M-V_charges_e": {"Zn": 1.58, "H₂O, on average": 0.07}, "most_positive_proton": {"on": "O", "ωB97M-V_charge_e": 0.436, "B3LYP-D4_bond_length_Å": 0.971}, "ωB97M-V_levels_eV": {"highest filled": -12.048, "lowest empty": 0.319}, "ωB97M-V_dipole_D": 6.14, "ωB97M-V_SMD_solvation_energy_kJ_per_mol": -912.2, "CCSD_T1_diagnostic": 0.0096, "B3LYP-D4_zero_point_energy_kJ_per_mol": 382.4, "B3LYP-D4_symmetric_stretch_of_the_bonds_to_the_centre_cm⁻¹": 347, "symmetry_number": 24, "searched": {"relaxations by the learned potential": 264, "constitutions ranked by DFT": 9, "forms that DFT began to relax": 6}, "other_forms": [{"form": "[Zn(H₂O)₅]²⁺", "spin": "singlet", "shape": "trigonal bipyramidal", "donors": {"H₂O": 5}, "free_energy_above_it_with_no_outer_waters_kJ_per_mol": {"ωB97M-V": 15.4, "PBE0-D3(BJ)": 12.4, "r²SCAN-D4": 18.5, "LC-ωPBE-D3(BJ)": 10.0}}], "its_clusters_with_outer_waters": [{"hydrogen_bonds_given_to_the_outer_waters": 12, "hydrogen_bonds_taken_from_them": 5, "ωB97M-V_charge_on_them_e": 0.56, "B3LYP-D4_bonds_to_the_centre_Å": {"H₂O": [2.102, 2.126, 2.15, 2.161, 2.169, 2.171]}, "ωB97M-V_chemical_potential_less_that_with_no_outer_waters_kJ_per_mol": -14.2}, {"hydrogen_bonds_given_to_the_outer_waters": 12, "hydrogen_bonds_taken_from_them": 5, "ωB97M-V_charge_on_them_e": 0.54, "B3LYP-D4_bonds_to_the_centre_Å": {"H₂O": [2.125, 2.137, 2.139, 2.141, 2.162, 2.184]}, "ωB97M-V_chemical_potential_less_that_with_no_outer_waters_kJ_per_mol": -15.3}, {"hydrogen_bonds_given_to_the_outer_waters": 11, "hydrogen_bonds_taken_from_them": 4, "ωB97M-V_charge_on_them_e": 0.56, "B3LYP-D4_bonds_to_the_centre_Å": {"H₂O": [2.119, 2.123, 2.126, 2.138, 2.162, 2.198]}, "ωB97M-V_chemical_potential_less_that_with_no_outer_waters_kJ_per_mol": -17.9}]}, {"species": "C₄H₂O₄²⁻", "spin": "singlet", "ωB97M-V_most_negative_donor's_charge_e": -0.79, "ωB97M-V_levels_eV": {"highest filled": -9.112, "lowest empty": 1.179}, "ωB97M-V_dipole_D": 7.71, "ωB97M-V_SMD_solvation_energy_kJ_per_mol": -893.0, "CCSD_T1_diagnostic": 0.019, "B3LYP-D4_zero_point_energy_kJ_per_mol": 148.7, "symmetry_number": 1, "searched": {"relaxations by the learned potential": 176, "constitutions ranked by DFT": 1, "forms that DFT began to relax": 2}, "its_clusters_with_outer_waters": [{"hydrogen_bonds_given_to_the_outer_waters": 0, "hydrogen_bonds_taken_from_them": 9, "ωB97M-V_charge_on_them_e": -0.61, "ωB97M-V_chemical_potential_less_that_with_no_outer_waters_kJ_per_mol": -40.2}, {"hydrogen_bonds_given_to_the_outer_waters": 0, "hydrogen_bonds_taken_from_them": 8, "ωB97M-V_charge_on_them_e": -0.58, "ωB97M-V_chemical_potential_less_that_with_no_outer_waters_kJ_per_mol": -35.7}, {"hydrogen_bonds_given_to_the_outer_waters": 0, "hydrogen_bonds_taken_from_them": 9, "ωB97M-V_charge_on_them_e": -0.61, "ωB97M-V_chemical_potential_less_that_with_no_outer_waters_kJ_per_mol": -31.8}]}, {"species": "[Zn(C₄H₂O₄)(H₂O)₅]", "spin": "singlet", "coordination_number": 6, "shape": "octahedral", "opposite_each_other": ["H₂O and H₂O", "H₂O and H₂O", "H₂O and carboxyl O of C₄H₂O₄"], "bonds_to_the_centre": [{"donor": "carboxyl O of C₄H₂O₄", "B3LYP-D4_lengths_Å": [2.038], "ωB97M-V_bond_orders": [0.14]}, {"donor": "H₂O", "B3LYP-D4_lengths_Å": [2.137, 2.14, 2.141, 2.15, 2.157], "ωB97M-V_bond_orders": [0.11, 0.11, 0.11, 0.11, 0.1]}], "ωB97M-V_charges_e": {"Zn": 1.56, "C₄H₂O₄": -1.66, "H₂O, on average": 0.02}, "most_positive_proton": {"on": "O", "ωB97M-V_charge_e": 0.433, "B3LYP-D4_bond_length_Å": 0.971}, "ωB97M-V_levels_eV": {"highest filled": -9.481, "lowest empty": 0.454}, "ωB97M-V_dipole_D": 19.02, "ωB97M-V_SMD_solvation_energy_kJ_per_mol": -242.7, "CCSD_T1_diagnostic": 0.0142, "B3LYP-D4_zero_point_energy_kJ_per_mol": 478.9, "symmetry_number": 4, "searched": {"relaxations by the learned potential": 220, "constitutions ranked by DFT": 32, "forms that DFT began to relax": 9}, "other_forms": [{"form": "[Zn(C₄H₂O₄)(H₂O)₃]", "spin": "singlet", "shape": "trigonal bipyramidal", "donors": {"carboxyl O of C₄H₂O₄": 2, "H₂O": 3}, "free_energy_above_it_with_no_outer_waters_kJ_per_mol": {"ωB97M-V": -2.7, "PBE0-D3(BJ)": -4.0, "r²SCAN-D4": 6.6, "LC-ωPBE-D3(BJ)": -14.1}}, {"form": "[Zn(C₄H₂O₄)(H₂O)₄]", "spin": "singlet", "shape": "trigonal bipyramidal", "donors": {"carboxyl O of C₄H₂O₄": 1, "H₂O": 4}, "free_energy_above_it_with_no_outer_waters_kJ_per_mol": {"ωB97M-V": 11.3, "PBE0-D3(BJ)": 7.2, "r²SCAN-D4": 13.7, "LC-ωPBE-D3(BJ)": 5.4}}], "B3LYP-D4_harmonic_wavenumbers_cm⁻¹": "47i 41 62 66 82 103 104 108 117 123 128 137 150 173 180 190 219 228 239 251 286 299 303 318 330 359 386 400 410 417 453 532 542 558 562 564 582 613 687 746 823 835 844 855 903 947 993 1004 1156 1317 1437 1449 1541 1554 1576 1578 1586 1594 1600 1686 3160 3171 3188 3269 3337 3751 3752 3799 3801 3805 3827 3828", "B3LYP-D4_atoms_Å": "Zn 0.000 0.000 0.000; O -0.744 -3.169 -1.089; C -1.665 -2.418 -0.672; O -1.477 -1.403 0.076; C -3.075 -2.691 -1.084; C -3.959 -1.700 -1.287; C -3.637 -0.228 -1.159; O -3.102 0.316 -2.168; O -3.932 0.369 -0.090; H -3.344 -3.731 -1.290; H -4.974 -1.934 -1.631; O -1.472 1.397 0.680; O -0.434 0.544 -2.025; O 1.351 -1.564 -0.592; O 0.555 -0.334 2.057; O 1.500 1.522 -0.047; H -2.389 1.123 0.419; H -1.417 0.471 -2.155; H 0.596 0.468 2.604; H 1.867 -1.380 -1.392; H 1.778 1.769 -0.944; H -0.040 -0.071 -2.663; H 2.319 1.300 0.426; H 0.707 -2.289 -0.834; H -1.355 2.292 0.326; H 1.422 -0.759 2.160", "forms_compared_with_outer_waters": {"about": "Each is from its own search, and as DFT left it. Their free energies are by ωB97M-V and the learned potential's vibrations, and are unsure by about 10 kJ/mol. ", "forms": [{"form": "[Zn(C₄H₂O₄)(H₂O)₅]", "spin": "singlet", "shape": "octahedral", "donors": {"carboxyl O of C₄H₂O₄": 1, "H₂O": 5}, "free_energy_kJ_per_mol": 0}, {"form": "[Zn(C₄H₂O₄)(H₂O)₃]", "spin": "singlet", "shape": "trigonal bipyramidal", "donors": {"carboxyl O of C₄H₂O₄": 2, "H₂O": 3}, "free_energy_kJ_per_mol": 17}]}, "its_clusters_with_outer_waters": [{"hydrogen_bonds_given_to_the_outer_waters": 7, "hydrogen_bonds_taken_from_them": 7, "ωB97M-V_charge_on_them_e": 0.03, "B3LYP-D4_bonds_to_the_centre_Å": {"carboxyl O of C₄H₂O₄": [2.059], "H₂O": [2.108, 2.13, 2.139, 2.183, 2.188]}, "ωB97M-V_chemical_potential_less_that_with_no_outer_waters_kJ_per_mol": -34.7}], "the_first_cluster's_B3LYP-D4_atoms_Å": "Zn 0.000 0.000 0.000; O -1.044 -3.326 0.324; C -1.902 -2.421 0.106; O -1.669 -1.184 0.228; C -3.274 -2.797 -0.343; C -4.036 -1.952 -1.054; C -3.595 -0.586 -1.522; O -2.934 -0.534 -2.595; O -3.945 0.432 -0.857; H -3.624 -3.807 -0.113; H -5.032 -2.259 -1.393; O -1.449 1.555 0.132; O -0.253 -0.104 -2.171; O 1.187 -1.832 -0.031; O 0.299 0.258 2.103; O 1.660 1.248 -0.358; H -2.310 1.203 -0.170; H -1.198 -0.280 -2.390; H -0.540 0.044 2.593; H 1.444 -2.023 -0.965; H 1.537 1.749 -1.194; H 0.278 -0.868 -2.513; H 1.692 1.925 0.370; H 0.480 -2.503 0.171; H -1.296 2.365 -0.410; H 1.000 -0.359 2.421; O -2.029 -0.299 3.331; H -2.827 -0.111 2.774; H -2.166 0.203 4.147; O -1.141 -5.582 -1.169; H -0.472 -6.193 -0.827; H -1.131 -4.809 -0.547; O -2.599 -2.755 -4.126; H -2.724 -1.952 -3.558; H -2.541 -2.416 -5.032; O -0.348 -4.174 -3.424; H -1.165 -3.679 -3.678; H -0.609 -4.717 -2.643; O -0.333 4.777 0.931; H -0.695 4.459 0.072; H -1.108 4.889 1.502; O 1.426 2.828 1.823; H 0.756 3.504 1.558; H 0.915 2.057 2.146; O -3.696 2.855 -2.221; H -3.809 2.663 -3.164; H -3.779 1.978 -1.772; O 1.327 -2.226 -2.733; H 0.749 -2.997 -3.007; H 2.061 -2.188 -3.365; O 0.773 2.322 -2.776; H 0.363 1.422 -2.785; H 1.223 2.431 -3.626; O -1.198 3.756 -1.501; H -0.520 3.353 -2.091; H -2.081 3.502 -1.865; O -4.303 0.145 1.851; H -4.760 0.952 2.132; H -4.203 0.236 0.872; O 2.334 -1.548 2.467; H 2.162 -1.742 1.519; H 3.206 -1.124 2.486"}], "run_times": ["a search by a learned potential (OrbMol-v2, with a cheap continuum), with single points by B3LYP-D4 in C-PCM water in PySCF, 3 runs (3 to 22 atoms): 18 to 226 s each on 8 vCPUs (AMD EPYC).", "relaxation of the likeliest forms by B3LYP-D4 in C-PCM water, in PySCF, 2 runs (19 to 26 atoms): 412 to 1,185 s each on 8 vCPUs (AMD EPYC, Intel Xeon).", "a search by a learned potential (OrbMol-v2, with a cheap continuum), with single points and forces by B3LYP-D4 in C-PCM water in PySCF (19 atoms): 164 s on 8 vCPUs (AMD EPYC).", "relaxation of the likeliest forms by B3LYP-D4 in C-PCM water, in PySCF, 2 runs (3 to 10 atoms): 17 to 430 s each on 4 vCPUs (AMD EPYC).", "vibrations by B3LYP-D4 in C-PCM water, in PySCF, 2 runs (3 to 10 atoms): 5 to 171 s each on 4 vCPUs (AMD EPYC, Intel Xeon).", "def2-TZVPD single points in PySCF, in four functionals in SMD water, and in ωB97M-V also in C-PCM and a vacuum, 7 runs (3 to 23 atoms): 11 to 858 s each on 4 vCPUs (AMD EPYC, Intel Xeon).", "vibrations by B3LYP-D4 in C-PCM water, in PySCF, 5 runs (16 to 26 atoms): 155 to 1,365 s each on 16 vCPUs (AMD EPYC, Intel Xeon).", "a search of outer waters by a learned potential (OrbMol-v2, with a cheap continuum), 8 runs (46 to 62 atoms): 555 to 1,553 s each on 32 vCPUs (AMD EPYC, Intel Xeon).", "relaxation with outer waters by B3LYP-D4 in C-PCM water, in PySCF, 7 runs (46 to 56 atoms): 665 to 938 s each on 16 vCPUs (AMD EPYC).", "vibrations with outer waters by B3LYP-D4 in C-PCM water, in PySCF, 12 runs (46 to 62 atoms): 1,744 to 5,382 s each on 32 vCPUs (AMD EPYC, Intel Xeon).", "def2-TZVPD single points in PySCF, in three functionals in SMD water, 6 runs (46 to 55 atoms): 734 to 1,275 s each on 16 vCPUs (AMD EPYC, Intel Xeon).", "a search by a learned potential (OrbMol-v2, with a cheap continuum), with single points and forces by B3LYP-D4 in C-PCM water in PySCF (26 atoms): 511 s on 16 vCPUs (AMD EPYC).", "def2-TZVPD single points in PySCF, in four functionals in SMD water, and in ωB97M-V also in C-PCM and a vacuum, 2 runs (26 atoms): 673 to 690 s each on 8 vCPUs (AMD EPYC).", "relaxation with outer waters by B3LYP-D4 in C-PCM water, in PySCF (62 atoms): 700 s on 32 vCPUs (AMD EPYC).", "def2-TZVPD single points in PySCF, in three functionals in SMD water, 2 runs (56 to 62 atoms): 1,063 to 1,345 s each on 32 vCPUs (AMD EPYC)."]}